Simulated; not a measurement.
{"formula": "CdGaAsS", "space_group": "R3m", "property": "point defect", "of": {"defect": "Cd vacancy"}, "method": {"name": "r²SCAN supercell at one k-point, searched from several starting structures in PBEsol, corrected for its size, and set against HSE06's band edges", "program": "VASP 6.6.1, with our DFT code for the band edges and the permittivity, and pydefect 0.10.1 for the correction", "known_error": "This sort of defect wasn't checked systematically, but donors' levels deeper than 0.1 eV were 0.4 eV from measured ones on average, and anion vacancies' 0.6 eV, and localised holes were up to 0.8 eV too deep; formation energies were 0.5 eV off for Schottky and Frenkel pairs, nearly all in halides, and a like calculation of neutral oxygen vacancies was 0.8 eV off."}, "notes": ["Charges from +2 to −2 were calculated, in a supercell of 48 atoms whose images lie 10.8 Å apart. There, at one mean-value k-point, away from Γ, VASP relaxed 23 defect structures with PBEsol, and then, with r²SCAN, the best at each charge that the defect held. A relaxation stops, often at its first step in the second functional, once it is predicted to gain under 4 meV more in the first or 8 meV in the second, and that gain is counted. One that runs out of steps may have up to 50 meV left. The size correction (after Kumagai and Oba) uses a static permittivity of 11.3 to 11.7 by axis.", "At a charge of 0 or above, the vacancy's holes can bond the anions around it in many ways. So further starting structures brought those anions together, or moved one towards the empty site. The most promising new structures, if any, were also relaxed in r²SCAN, and count where it finds them clearly lower. A still lower one isn't ruled out.", "Only the nearest neighbours are listed, so longer bonds may be left out."], "caution": "Some of these results are doubtful; see the notes after them.", "values": {"host_band_gap_eV": 1.39, "stable_charges": [0, -1, -2], "further_charges_may_be_stable": true, "transition_levels": [{"charges": "0/-1", "above_valence_band_eV": null, "below_conduction_band_eV": null}, {"charges": "-1/-2", "above_valence_band_eV": 0.86, "below_conduction_band_eV": 0.53, "kind": "hole localised at the defect"}], "formation_energy_with_fermi_level_at_valence_band_top_eV": {"0": null, "-1": 2.28, "-2": 3.14}, "formation_energy_with_fermi_level_in_mid_gap_eV": 1.58, "growth_for_these_energies": {"favours_the_defect": "most", "chemical_potentials_from_elements_at_0_K_eV": {"Cd": -0.79}, "in_equilibrium_with": ["the phases into which the crystal would decompose, in its place", "elemental As", "solid GaAs from the Materials Project", "solid CdS from the Materials Project", "solid CdGa₂S₄ from the Materials Project"]}, "opposite_growth": {"chemical_potentials_from_elements_at_0_K_eV": {"Cd": 0.0}, "in_equilibrium_with": ["the phases into which the crystal would decompose, in its place", "elemental Cd"], "adds_to_formation_energy_eV": 0.79}, "unpaired_electrons": {"-1": 1, "-2": 0}, "capture_of_a_carrier": {"charge_before": -1, "captures": "electron", "zero_phonon_line_eV": 0.53, "relaxation_energy_eV": 0.65, "mean_phonon_energy_meV": 20, "huang_rhys_factor": 32.2, "classical_barrier_to_nonradiative_capture_eV": 0.01, "emission_peak_if_radiative_eV": null, "emission_width_at_300_K_eV": null}}, "structure": {"cell": {"a": 4.05, "c": 20.212}, "sites": [["Cd", "3a", 0, 0, 0], ["Ga", "3a", 0, 0, 0.4996], ["As", "3a", 0, 0, 0.8709], ["S", "3a", 0, 0, 0.3844]], "relaxed_in": "r²SCAN", "starting_structure": "a calculated one, made by putting other elements into a structure from the Materials Project or the Crystallography Open Database and relaxing it with the learned potential PET-OMat"}, "ground_state": {"method": "r²SCAN", "program": "our DFT code", "energy_above_hull_meV_per_atom": 12, "magnetic_order": "none"}, "notes_on_the_results": {"notes": ["Aligned by the mean electrostatic potential, HSE06's valence-band top lies 0.21 eV below r²SCAN's, and its conduction-band bottom 0.20 eV above r²SCAN's, whose gap is 0.98 eV with the supercell's settings. Unless it is said below, a deep level stays put while those edges move, so its depth changes by that edge's shift.", "The level (0/−1) isn't given: a further hole may well be held like the one before it, but this method can't show how deeply. At the level (−1/−2) the hole is localised on a single As (one with 3 Ga neighbours). Its energy is taken from the orbital that it empties, in the distorted cell with that orbital filled, since r²SCAN would spread it out, and moves with the valence-band top from r²SCAN to HSE06. It isn't known whether the defect can turn positive.", "At a charge of −2, its 3 nearest S (at first 2.56 Å away) move about 0.2 Å inwards, and its nearest As (at first 2.61 Å away) moves about 0.25 Å inwards. At a charge of −1 the defect has the localised hole. 62% of its orbital is on one As. The As's 3 bonds to Ga, of 2.44 Å, lengthen by 0.03 Å. The As moves 0.42 Å relative to those neighbours.", "At a charge of 0 it or the atoms near it can rearrange, but the best such structure that was found misses being stable by 0.71 eV where it comes nearest: one S atom nearby moves 1.7 Å towards the site, and then has 1 As at 2.37 Å and 2 Cd at 2.64 to 2.68 Å.", "These energies put the crystal 12 meV per atom above its competing phases of other formulas, which is within the functional's error, so it is taken as level with them, which narrows the chemical potentials' range or fixes them.", "At a charge of −1 the defect can capture an electron from the conduction-band bottom, which frees 0.53 eV. The atoms then move, by 4.7 amu^½ Å in mass-weighted distance, and give 0.65 eV to phonons, which is more than that, so it gives off no light. Of that relaxation, 0.14 eV is the correction for the cell's size, mostly for the ions' polarisation beyond it. The motion and its forces are only those within the cell. By the forces that set off that motion, the phonons' mean energy is 20 meV, and so the Huang–Rhys factor is 32. The two states' parabolas cross 0.01 eV up, which is the classical barrier to capture without light. Any error in HSE06's gap passes into these energies. Stiff modes rule the phonons' mean energy, so the Huang–Rhys factor is a lower bound. In our tests in GaN, this method's emission peaks were 0.15 to 0.9 eV too low.", "These further numbers aren't settled. By r²SCAN's own states, at +2, +1, 0, −1 and −2, without the trapped one, (0/−1) lies 0.45 eV inside the valence band.", "With the Fermi level at the valence-band top, Ga on Cd's site and a distant vacancy of Ga together cost 1.0 eV less, so there this vacancy may turn into such a pair.", "These numbers aren't settled, and are only for information. With the Fermi level at the valence-band top, the formation energy came out at 2.24 eV or less at a charge of 0. A bound isn't a run's energy, but that of the next charge with a weakly bound carrier added.", "With the Fermi level at the valence-band top, the formation energy is 3.20 eV at a charge of +2. By these runs that charge is never stable, and in a larger cell the defect may not keep it.", "The remaining notes are on the crystal's structure and ground state.", "At its size, the gap in r²SCAN is typically 20 to 40% too narrow, by our tests, and can be under half the real one."]}, "run_times": {"this_property": ["Our DFT code, r²SCAN single point (4 atoms, 108 k-points): 4 s on 4 vCPUs (AMD EPYC 9R45).", "Our DFT code, HSE06 single point with band energies (4 atoms, 196 k-points, bands at 2 k-points): 58 s on 16 vCPUs (Intel Xeon).", "Our DFT code, r²SCAN single point with band energies (4 atoms, 196 k-points, bands at 4 k-points): 4 s on 4 vCPUs (AMD EPYC).", "Our DFT code, r²SCAN DFPT Γ-point phonons, permittivity and Born charges with their ground state (4 atoms, 256 k-points, further k-points of its own for the field's response): 25 s on 16 vCPUs (AMD EPYC).", "pydefect, finite-size charge corrections, 27 runs: 1 to 4 s each on 4 vCPUs (AMD EPYC), summing to 59 s.", "Its runs, timed or not, include those on the perfect crystal, and any on an element, but not those behind its hull of competing phases."]}}